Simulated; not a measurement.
{"defect": "a vacancy of O", "place": "6.7 Å from the electrode's outer plane at interface 1, in the monoclinic ZrO₂", "stack": "monoclinic ZrO₂(010) between TiN(001) electrodes with 5.5 more O per nm²", "series": ["A vacancy of O (3-fold in the interior), in a stack of monoclinic ZrO₂(010) between TiN(001) electrodes with 5.5 more O per nm², by its depth"], "model": "The clean cell has 300 atoms and an area of 108 Å², with sides of 10.7 and 10.8 Å. It repeats the electrode and the oxide with no vacuum, so it's a shorted capacitor with two interfaces, whose outer planes of metal are 22.0 Å apart. The electrode is 5 atomic planes of rock-salt TiN(001). It's strained by +3.3% and −2.3% in the plane, to fit the oxide, which has r²SCAN's lattice. The oxide has 6 O atoms beyond its formula for each interface. From interface 1 to 2, its planes of 8 cations have 14, 16, 16, 16, 16, 16, 16 and 14 O atoms before, between and after them. The learned potential PET-MAD annealed its faces from 2200 K, with springs that kept the electrode whole and the layers from mixing. r²SCAN took the lowest of 3 such stacks, tried 14 local disturbances on it (none of the last round lowered it by over 0.06 eV), and relaxed its atoms and period. It is one model, and a real interface has many structures.", "method": "Plane-wave PAW DFT, with waves that fade out about a cutoff of 510 eV and end at 561, a shifted 2×2×1 k-mesh and 0.2 eV of Gaussian smearing, extrapolated to none. The meta-GGA r²SCAN and the screened hybrid HSE06 each relaxed all the atoms, and the meta-GGA LAK is a single point on r²SCAN's structures. Each functional's last run had a search for lower electronic states, and a free spin unless a note says otherwise. A hybrid gives the oxide the widest gap of these, and is the least suited to the metal. The learned potential PET-MAD relaxed 9 starts at this site. r²SCAN relaxed 1 of the resulting forms and the unrelaxed site, and then the lowest with its ions moved as for a higher and a lower charge. HSE06 began from r²SCAN's lowest, from any near rival of another charge, from the unrelaxed site, and with those moves if a level lay near the Fermi level. Before r²SCAN's lowest form was chosen, another learned potential relaxed 64 distortions of the best so far, which gave no new form to try. The lattice is the clean stack's. Every formation energy includes r²SCAN's step to a 4×4×1 mesh, which is +0.14 eV. The oxide's band edges are its bulk's in the same functional, lined up by the potential at its inner atoms. The cell is neutral, so any charge on the defect comes from the electrodes, whose Fermi level sets it. Every value is for this cell's 9.2 × 10¹³ defects per cm², with no correction to a lone defect. Inside the oxide that density favours smaller charges, lowers a positive defect's levels and raises a negative one's. No value has vibrations or temperature.", "known_errors": "Against 10 measured barriers for electrons, in stacks with stoichiometric interfaces, HSE06 was 1.34 eV off on average (42% of their size), mostly too low. That failed our check, as it did no better between like cases than predicting no change. Against 8 measured barriers for electrons, in stacks with oxidised interfaces, HSE06 was 0.80 eV off on average (25% of their size), mostly too low. That failed our check, as it did no better between like cases than predicting no change. A defect's shift of the barrier had the measured sign in 9 of 9 cases in HSE06, as a median over sites, though 7 of those medians were under 0.1 eV. No formation energy or size of a shift was checked. Where this model's barriers differ from a real gate's, a defect inside the oxide can take another charge there, and its energy differs by about its charge times that. In r²SCAN, doubling the cell's area (at one k-point) lowered the formation energies of charged defects inside the oxide by 0.07 to 0.21 eV in HfO₂ (four cases, averaging 3.5% of their mean size) and by 0.4 to 0.5 eV in SiO₂ (three, 23%). It moved two in amorphous Al₂O₃ by −0.1 and +0.7 eV, the second of which had rebuilt the small cell's glass, and two at an interface by up to 0.06 eV. A harder search, from other random starts, agreed within 0.02 eV in 22 of 23 sampled cases, and lowered one O vacancy in a glass by 1.4 eV (23%). Both used only PET-MAD. Further starts from another learned potential lowered 5 of 50 cases by over 0.1 eV, by a median of 0.4 eV (19%) and up to 4.8, and the method says whether this case had those. No search annealed, so a lower form can still be missed, above all in a glass.", "notes": ["By a continuum model that is good to about a factor of two, with a charge of +2 its periodic copies raise the formation energy by roughly 0.2 eV, against a lone defect's between the same electrodes.", "In HSE06 the spins of far atoms differ from the clean stack's, which adds noise to that energy."], "conventions": "A formation energy exchanges atoms with O₂ molecules. Edges and peaks count from the Fermi level, and the near atoms' places from the defect, with z rising through the oxide from interface 1 to 2. The barrier runs from the Fermi level to the oxide's conduction edge, and HSE06's is for its own relaxed stack. The bands' shift fades towards a far electrode because the two are shorted. A peak is one in the density of Kohn–Sham states on the oxide's atoms near the defect, between −5 and +2.8 eV, and isn't a charge transition level. An orbital of both spins that lay wholly on those atoms would count as two states. The defect's charge state counts from the clean site, and is inferred from the count of electrons, the spin and the electrode's gain of Bader electrons, where those agree. Other charge states are given if they were found within 0.7 eV in r²SCAN, or 0.35 in HSE06. The electrode's gain is a tenth to four fifths of the charge, since the oxide's polarisation offsets part of it, and its outer layer can take part. The energy of moving this site's O atom elsewhere is the vacancy's formation energy plus that of the O in its new place, in a separate cell with r²SCAN's structure, so the two don't interact. A negative scavenging energy means that the electrode's interior would take it. An O that is added at the interface often takes another's site and pushes that one along it or into the oxide, so its energy depends on this model's structure.", "the_site_in_the_clean_stack_in_r²SCAN": [{"atom": "O162", "bonds_angstrom": ["Zr 2.04", "Zr 2.10", "Zr 2.12"], "bader_charge": -1.31}], "formation_energy_eV": {"HSE06": 5.47, "LAK": 5.7, "r²SCAN": 5.64}, "inferred_charge_state": {"HSE06": "+2", "LAK": "+2", "r²SCAN": "+2"}, "other_charge_states_found_eV_higher": {"HSE06": {"+1": 0.28}, "LAK": {"+1": 0.13}}, "scavenging_energies_eV": {"on an inner site of the electrode's N, which is pushed towards the interface or into it": {"HSE06": 4.55, "LAK": 5.01, "r²SCAN": 4.78}, "in a vacancy of N that the electrode already has": {"HSE06": 1.02, "LAK": 0.97, "r²SCAN": 0.79}}, "moving_its_O_to_the_nearer_interface_eV": {"HSE06": 3.54, "LAK": 3.84, "r²SCAN": 3.72}, "electron_barrier_of_the_clean_interface_eV": {"HSE06": 1.65, "LAK": 1.42, "r²SCAN": 1.39}, "agreement_of_the_functionals": {"formation_energy": "the same sign in all, with a spread of 0.23 eV, or 4% of its mean size"}, "relaxed_structure": {"HSE06": {"bonds_angstrom": {"Zr178": {"O186": 2.03, "O193": 2.06, "O174": 2.1, "O190": 2.12, "O172": 2.13, "O167": 2.14}, "Zr158": {"O150": 2.03, "O146": 2.03, "O173": 2.08, "O172": 2.12, "O142": 2.21, "O168": 2.25}, "Zr154": {"O138": 2.0, "O148": 2.05, "O144": 2.05, "O150": 2.12, "O166": 2.17, "O170": 2.27}}, "distances_across_the_vacancy_angstrom": {"Zr158–Zr154": {"now": 3.6, "clean": 3.3}, "Zr178–Zr158": {"now": 3.85, "clean": 3.41}, "Zr178–Zr154": {"now": 4.46, "clean": 3.96}}, "largest_move_of_a_host_atom_angstrom": {"within 5 Å": 0.44, "beyond": 0.1}, "near_atoms_angstrom": {"O172": [-0.3, -2.08, 0.31], "Zr158": [-1.72, -1.11, -0.95], "Zr178": [1.19, -1.23, 1.57], "Zr154": [0.15, 1.94, -1.39], "O150": [-1.46, 0.65, -1.91], "O138": [1.14, 0.42, -2.23], "O173": [-2.48, -0.03, 0.66], "O186": [0.99, 0.61, 2.41], "O174": [2.63, -0.03, 0.61], "O170": [-1.23, 2.58, 0.29], "O166": [1.39, 2.63, 0.25], "O142": [-0.28, -2.1, -2.3], "O167": [2.32, -2.56, 0.32], "Zr181": [-2.51, 1.67, 1.84], "O190": [-0.19, -2.09, 2.92], "Zr182": [2.81, 1.67, 1.82], "O198": [-1.58, 0.6, 3.34], "O168": [-3.02, -2.49, 0.27], "O148": [1.68, 2.97, -2.29], "O144": [-1.13, 3.2, -2.38], "O146": [-2.88, -2.09, -2.3], "O193": [2.48, -2.03, 2.96]}}, "r²SCAN": {"bonds_angstrom": {"Zr178": {"O186": 2.03, "O193": 2.07, "O174": 2.11, "O190": 2.12, "O172": 2.13, "O167": 2.15}, "Zr158": {"O150": 2.03, "O146": 2.03, "O173": 2.08, "O172": 2.13, "O142": 2.2, "O168": 2.25}, "Zr154": {"O138": 2.0, "O148": 2.06, "O144": 2.06, "O150": 2.13, "O166": 2.17, "O170": 2.27}}, "distances_across_the_vacancy_angstrom": {"Zr158–Zr154": {"now": 3.58, "clean": 3.3}, "Zr178–Zr158": {"now": 3.83, "clean": 3.41}, "Zr178–Zr154": {"now": 4.43, "clean": 3.97}}, "largest_move_of_a_host_atom_angstrom": {"within 5 Å": 0.42, "beyond": 0.11}}}, "other_minima_without_the_electronic_search": {"HSE06": [{"eV_higher": 0.28, "spin_in_the_oxide_muB": 0.9}], "r²SCAN": [{"eV_higher": 0.23, "spin_in_the_oxide_muB": 0.9}]}, "electrons": {"HSE06": {"oxide_edges_nearest_the_defect_in_the_clean_stack_eV": {"valence": -3.54, "conduction": 1.67}, "those_edges_as_the_layer_of_defects_shifts_them_eV": {"valence": -3.97, "conduction": 1.24}, "peaks_that_it_adds_in_that_gap": [{"eV": 1.15, "state": "empty", "states_on_the_near_atoms": 1.4, "mostly_on": ["Zr154", "Zr158", "Zr178"]}], "bader_electrons_gained_by_the_electrode": 0.76, "bader_charges": {"Zr178": 2.7, "Zr158": 2.7, "Zr154": 2.66}, "their_changes_from_the_clean_stack": {"Zr178": -0.03, "Zr158": -0.03, "Zr154": -0.06}, "spin_on_the_near_atoms_muB": 0.0, "shift_of_the_oxide's_bands_eV_by_distance_from_that_interface": {"4 Å": -0.33, "9 Å": -0.44, "12 Å": -0.36, "15 Å": -0.24, "18 Å": -0.11}}, "LAK": {"oxide_edges_nearest_the_defect_in_the_clean_stack_eV": {"valence": -2.83, "conduction": 1.45}, "those_edges_as_the_layer_of_defects_shifts_them_eV": {"valence": -3.27, "conduction": 1.02}, "peaks_that_it_adds_in_that_gap": [{"eV": 0.76, "state": "empty", "states_on_the_near_atoms": 1.5, "mostly_on": ["Zr154", "Zr158", "Zr178"]}], "bader_electrons_gained_by_the_electrode": 0.77, "bader_charges": {"Zr178": 2.68, "Zr158": 2.69, "Zr154": 2.64}, "their_changes_from_the_clean_stack": {"Zr178": -0.04, "Zr158": -0.04, "Zr154": -0.07}, "spin_on_the_near_atoms_muB": 0.0, "shift_of_the_oxide's_bands_eV_by_distance_from_that_interface": {"4 Å": -0.33, "9 Å": -0.45, "12 Å": -0.38, "15 Å": -0.26, "18 Å": -0.14}}, "r²SCAN": {"oxide_edges_nearest_the_defect_in_the_clean_stack_eV": {"valence": -2.73, "conduction": 1.43}, "those_edges_as_the_layer_of_defects_shifts_them_eV": {"valence": -3.17, "conduction": 0.99}, "peaks_that_it_adds_in_that_gap": [{"eV": 0.83, "state": "empty", "states_on_the_near_atoms": 1.4, "mostly_on": ["Zr154", "Zr158", "Zr178"]}], "bader_electrons_gained_by_the_electrode": 0.74, "bader_charges": {"Zr178": 2.65, "Zr158": 2.65, "Zr154": 2.61}, "their_changes_from_the_clean_stack": {"Zr178": -0.03, "Zr158": -0.03, "Zr154": -0.07}, "spin_on_the_near_atoms_muB": 0.0, "shift_of_the_oxide's_bands_eV_by_distance_from_that_interface": {"4 Å": -0.33, "9 Å": -0.45, "12 Å": -0.38, "15 Å": -0.26, "18 Å": -0.13}}}, "run_times": ["search of the defect's forms with the learned potential PET-MAD, 5 runs (299 to 301 atoms): 90 to 532 s each on 16 vCPUs (AMD EPYC, Intel Xeon).", "relaxation with r²SCAN, 19 runs (299 to 301 atoms): 106 to 975 s each on 16 vCPUs (AMD EPYC, Intel Xeon).", "single point with r²SCAN, 13 runs (299 to 301 atoms): 220 to 1,197 s each on 32 vCPUs (AMD EPYC, Intel Xeon).", "relaxation with r²SCAN, 4 runs (299 atoms): 433 to 1,017 s each on 32 vCPUs (AMD EPYC).", "relaxations with a learned potential, and not DFT, 5 runs (299 to 301 atoms): 10 to 16 s each on one shared H100.", "single point with HSE06, 6 runs (299 to 301 atoms): 222 to 459 s each on one H200.", "relaxation with HSE06, 4 runs (299 to 300 atoms): 44 to 367 s each on one H200.", "single point with HSE06, 2 runs (299 to 300 atoms): 235 to 252 s each on one H100.", "relaxation with HSE06 (299 atoms): 132 s on one H100.", "single point with LAK, 7 runs (299 to 301 atoms): 577 to 1,217 s each on 32 vCPUs (AMD EPYC).", "survey of an interstitial's places with the learned potential PET-MAD, 2 runs (301 atoms): 119 to 309 s each on 16 vCPUs (AMD EPYC).", "single point with PBEsol, 5 runs (299 to 301 atoms): 418 to 937 s each on 32 vCPUs (AMD EPYC)."]}